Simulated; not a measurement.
{"formula": "CuIn0.35Al0.65Te2", "space_group": "I-42d", "property": "random alloy", "of": {"alloy": "CuIn1-xAlxTe2", "x": 0.65}, "method": {"name": "r²SCAN+rVV10 on a special quasirandom cell of 80 atoms, at 0 K and without the entropy of mixing; the gap is HSE06's without spin–orbit coupling, self-consistent on one k-point, plus what a dense mesh adds in the end members, and with degenerate band edges averaged", "program": "The DFT code, and icet 4.0 for the arrangement", "known_error": "In our tests on 14 alloys of tetrahedral semiconductors, the gap (with spin–orbit coupling, where that was calculated) was on average 0.2 eV narrower than the measured one (mostly at low temperature); outside the nitrides the bowing was on average 0.1 eV off, and usually too small; and six alloys' interaction parameters lay on average 0.03 eV from those fitted to phase diagrams, usually above."}, "notes": ["A point with no name holds a band edge of an end member, and in the alloy may lie on a valley's slope.", "The distances are means over each shared site's 4 nearest atoms.", "The formation energy is relative to fcc Cu, fcc Al, fcc In and trigonal Te.", "Coordinates of k are in the reciprocal axes of the conventional cell."], "structure": {"cell": {"a": 6.077, "c": 12.122}, "sites": [["Cu", "4a", 0, 0, 0], [{"In": 0.35, "Al": 0.65}, "4b", 0, 0, 0.5], ["Te", "8d", 0.232, 0.25, 0.125]], "relaxed_in": "r²SCAN+rVV10", "starting_structure": "one between the relaxed CuInTe2 and CuAlTe2, both begun in the structure of CuInTe2, which is a measured one from the Crystallography Open Database"}, "values": {"band_gap_eV": 1.73, "band_gap_with_spin_orbit_eV": 1.57, "gap_type": "direct", "valence_top_at": "Γ", "conduction_bottom_at": "Γ", "gaps_to_the_conduction_edge_at_other_points_eV": {"zone-boundary point k = (0.5, 0.5, 0)": 1.96, "near k = (0.06, 0, 1)": 2.06}, "bowing_at_this_x_eV": 0.46, "end_members_gaps_in_this_structure_eV": {"CuInTe2": 1.02, "CuAlTe2": 2.27}, "mixing_energy_meV_per_atom": 3.6, "interaction_parameter_eV_per_shared_site": 0.063, "formation_energy_eV_per_atom": -0.372, "density_g_per_cm3": 5.59, "volume_Å3_per_atom": 27.98, "volume_above_vegards_law_percent": 0.0, "mean_nearest_neighbour_distances_Å": {"In–Te": 2.79, "Al–Te": 2.64}}, "ground_state": {"method": "r²SCAN+rVV10", "program": "dft", "energy_above_hull_meV_per_atom": 4}, "notes_on_the_results": {"notes": ["The gap with spin–orbit coupling is HSE06's, less the 0.16 eV that the coupling takes from r²SCAN+rVV10's gap in this cell.", "The structure is the supercell's average, in CuInTe2's symmetry, and the atoms lie up to 0.17 Å from its sites. A learned potential took the relaxation's first steps, and DFT finished it."]}, "run_times": {"this_property": ["r²SCAN+rVV10 single point, 4 runs (8 atoms): from 10 s (75 k-points) to 15 s (6×6×6 k-mesh) on 4 vCPUs (AMD EPYC), summing to 52 s.", "r²SCAN+rVV10 relaxation (8 atoms, 75 k-points, 5 steps): 15 s on 4 vCPUs (AMD EPYC).", "r²SCAN+rVV10 single point with band energies, 2 runs (8 atoms, 5×5×5 k-mesh): 13 s (bands at 3 k-points) and 25 s (bands at 61 k-points) on 4 vCPUs (AMD EPYC).", "r²SCAN+rVV10+SOC single point with band energies, 2 runs (8 atoms, 75 k-points): 14 s (bands at 9 k-points) and 21 s (with a search for the band edges over many further k-points) on 16 vCPUs.", "The learned potential PET-MAD, first guess at the structure, which DFT may not use (8 atoms): 12 s on 4 vCPUs (AMD EPYC).", "r²SCAN+rVV10 single point, 5 runs (8 atoms): from 13 s (200 k-points) to 21 s (80 k-points) on 4 vCPUs (Intel Xeon), summing to 87 s.", "r²SCAN+rVV10 relaxation, 2 runs (8 atoms): 12 s (32 k-points, 4 steps) and 14 s (75 k-points, 5 steps) on 4 vCPUs (Intel Xeon).", "r²SCAN+rVV10 relaxation (80 atoms, 2×2×2 k-mesh, 5 steps): 94 s on 16 vCPUs (Intel Xeon).", "r²SCAN+rVV10 single point with band energies, 4 runs (8 atoms): from 8 s (10 k-points, bands at 3 k-points) to 18 s (75 k-points, bands at 49 k-points) on 4 vCPUs (Intel Xeon), summing to 51 s.", "r²SCAN+rVV10 single point with band energies (80 atoms, 1 k-point, bands at 6 k-points): 34 s on 16 vCPUs (AMD EPYC).", "The learned potential PET-MAD, relaxations of the shaken end members, with the choice of their supercell (80 atoms): 48 s on 4 vCPUs (AMD EPYC).", "HSE06 single point with band energies, 4 runs (8 atoms, bands at 3 k-points): from 10 s to 22 s (both of those: 10 k-points) on 16 vCPUs, summing to 69 s.", "icet and the learned potential PET-MAD, search for a special quasirandom structure, and its relaxation to start DFT from (80 atoms): 45 s on 4 vCPUs (AMD EPYC).", "r²SCAN+rVV10+SOC single point with band energies, 2 runs (8 atoms, 10 k-points, bands at 3 k-points): 22 to 25 s each on 4 vCPUs (Intel Xeon).", "r²SCAN+rVV10+SOC single point with band energies (80 atoms, 1 k-point, bands at 1 k-point): 2.1 min on 16 vCPUs (Intel Xeon).", "HSE06 single point with unfolded bands (80 atoms, 1 k-point, bands at 3 k-points): 35 min on 32 vCPUs (Intel Xeon).", "Together these used 21 vCPU-hours.", "Of these, the runs added for a random alloy's supercell (methods run: r²SCAN+rVV10, a learned potential, HSE06, r²SCAN+rVV10+SOC) used 21 vCPU-hours.", "A calculation may also rest on runs that weren't added for it.", "Its runs, timed or not, include those on its pure end members."]}}